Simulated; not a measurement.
{"formula": "Sr2Pt4As3", "space_group": "I-4m2", "property": "Bader charges", "method": {"name": "r²SCAN, with Bader's analysis of the density", "program": "our DFT code", "known_error": "In our tests on over 100 crystals, our DFT code's and VASP's mean charges of an element differed by 0.01 e in the median, and by about 0.3 e at most, in perchlorates, where our DFT code's match a calculation with all the electrons."}, "notes": ["Sites are numbered by element in the order of the structure's list, and are given only where an element's atoms differ by 0.05 e or more.", "A Bader charge is not an oxidation state: in a salt it's usually smaller, and in an alloy it also counts how the atoms share the space.", "Our own script averages the atoms' charges, and gives any maximum of the density on a bond between two like atoms of a non-metal or metalloid to those atoms.", "Electrons between the atoms, as in an electride, count as an atom's unless the density has a maximum there.", "The values leave out spin–orbit coupling."], "structure": {"cell": {"a": 4.307, "c": 20.065}, "sites": [["Sr", "4e", 0, 0, 0.1287], ["Pt", "4e", 0, 0, 0.3067], ["Pt", "4f", 0, 0.5, 0.5001], ["As", "2c", 0, 0.5, 0.25], ["As", "4e", 0, 0, 0.4274]], "relaxed_in": "r²SCAN", "starting_structure": "a calculated one, made by putting other elements into a structure from the Materials Project or the Crystallography Open Database and relaxing it with the learned potential PET-OMat"}, "values": {"mean_charges_e": {"Sr": 1.45, "Pt": -0.63, "As": -0.13}, "charges_of_unlike_sites_e": {"Pt1": -0.77, "Pt2": -0.49}, "mean_basin_volumes_Å3": {"Sr": 17.4, "Pt": 24.2, "As": 18.2}}, "ground_state": {"method": "r²SCAN", "program": "our DFT code", "energy_above_hull_meV_per_atom": 24, "magnetic_order": "none"}, "run_times": {"this_property": ["Our DFT code, r²SCAN single point with Bader charges (9 atoms, 512 k-points): 34 s on 4 vCPUs (AMD EPYC)."]}}